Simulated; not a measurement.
{"formula": "Fe6CoGe", "space_group": "R-3m", "property": "magnetocrystalline anisotropy and orbital moments", "method": {"name": "r²SCAN with spin–orbit coupling, in the projected form, by second variation, summed by tetrahedra", "program": "dft", "known_error": "On 20 ferromagnetic metals in our tests, given their measured structures and orders, it had the measured easy direction for 16 and the anisotropy constant within a factor of two for 10, but another order can reverse its sign. r²SCAN has no unique form for spins that can tilt. On 60 random magnets with small cells, in the DFT code but with smearing, older PAW data and coarser k-meshes, the spin–orbit part in its multicollinear form, which we trust less, differed from the projected form's by a median of 21%, and had the other sign for 6. In the projected form, second variation came within 10% of self-consistent runs for 56 of the 58 of those that had both."}, "notes": ["The anisotropy field is 2K/M, the magnetic hardness is √(K/μ₀M²), and the bound on the energy product is for a coercivity as large as that field.", "The anisotropy is for 0 K, and includes the dipolar energy. We haven't tested the orbital moments against measurements.", "An element's sites are numbered as they come in the structure.", "The remaining notes are on the crystal's structure and ground state.", "r²SCAN puts the magnetic metals Cr, Fe and Co too low in energy beside many of their compounds, so one that has been made can seem unstable, most of all where that element is among its competing phases.", "r²SCAN can give a metal moments that are too large, or that the real one lacks, and can choose the wrong order."], "values": {"anisotropy_constant_MJ_per_m3": 0.87, "anisotropy_energy_meV_per_magnetic_atom": 0.073, "easy_axis": "c", "direction_is_clear_of_the_k_point_error": true, "anisotropy_field_T": 1.0, "magnetic_hardness_parameter": 0.48, "bound_on_the_energy_product_kJ_per_m3": 944, "spin_magnetisation_T": 2.19, "orbital_moments_μB": {"spins along c": {"Fe1": 0.071, "Fe2": 0.046, "Fe3": 0.067, "Co": 0.072}, "spins along a": {"Fe1": 0.063, "Fe2": 0.047, "Fe3": 0.06, "Co": 0.072}}}, "structure": {"cell": {"a": 4.051, "c": 19.955}, "sites": [["Fe", "6c", 0, 0, 0.1215], ["Fe", "6c", 0, 0, 0.2478], ["Fe", "6c", 0, 0, 0.3722], ["Co", "3a", 0, 0, 0], ["Ge", "3b", 0, 0, 0.5]], "relaxed_in": "r²SCAN", "starting_structure": "a calculated one from the Alexandria database"}, "ground_state": {"method": "r²SCAN", "program": "dft", "energy_above_hull_meV_per_atom": 20, "magnetic_order": "ferromagnetic"}, "notes_on_the_results": {"notes": ["Spin–orbit coupling is added to the collinear state by second variation. In r²SCAN the spin moments within atomic spheres are Fe1 2.62, Fe2 2.68, Fe3 2.95, Co 2.04, Ge −0.06 μB. The magnetic atoms are taken to be those of Fe1, Fe2, Fe3 and Co.", "The easy axis is c. Spins at right angles to it, along a, cost 0.073 meV per magnetic atom more, so K = 0.87 MJ/m³, to within about 0.03 from the k-points and how they are summed.", "In meV per magnetic atom, the energy along a less that along c is made of +0.072 from spin–orbit coupling in second variation with smearing, +0.006 from removing the smearing and −0.004 from the dipolar fields between the atoms (without a sample's shape). Half the change in each element's spin–orbit energy is Fe +0.069, Co −0.002, Ge +0.003. That splits what two elements cause together equally between them, and would add up to the first part if second order were exact.", "Orbital moments are means over a site's atoms, projected on orthogonalised (Löwdin) atomic orbitals, in second variation, and positive where parallel to the atom's spin.", "The dipolar part is summed over the spin density of the run without spin–orbit coupling. It leaves out each atom's field on itself, taking an atom to be all the points that lie nearest to it.", "In its projected form, r²SCAN sees the spin density only along the direction that is being tested, so a tilt of the spins away from that direction has no exchange field.", "The finest k-mesh has 4,000 points. The directions' energies are summed on it by tetrahedra, which have no smearing but converge more slowly with the k-mesh. The density, the spin and orbital moments and the elements' shares have a Gaussian smearing of 0.1 eV. The PAW data and the cutoff, of 561 eV, are the defaults of the DFT code."]}, "run_times": {"this_property": ["r²SCAN single point (8 atoms, 500 k-points, spin-polarised): 39 s on 4 vCPUs (Intel Xeon).", "NumPy and SciPy, dipolar sum over the spin density: 6 s on 4 vCPUs (Intel Xeon).", "r²SCAN single point with force-theorem magnetic anisotropy, continued from the converged state (8 atoms, 500 k-points, 4,000-point k-mesh for the non-self-consistent bands, spin-polarised): 7.7 min on 4 vCPUs (Intel Xeon).", "Together these used 34 vCPU-minutes."]}}